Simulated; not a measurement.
{"formula": "GeTeCl", "space_group": "P-1", "property": "refractive index and optical absorption", "method": {"name": "r²SCAN+rVV10 by independent particles, moved to HSE06's gap, without excitons, local fields, phonons or spin–orbit coupling", "program": "dft", "known_error": "In our tests on 54 crystals with direct gaps over 1.2 eV, it missed the refractive index measured below the gap by 3% on average, while Abbe numbers were about a quarter too high, and absorption near the edge was often only half the measured."}, "notes": ["Local fields would lower the index and the absorption most for light polarised perpendicular to its chains. If p, d or f levels of Te form a band edge, spin–orbit coupling mixes them, which can shrink the spread between polarisations.", "Coordinates of k are in the reciprocal axes of the conventional cell."], "caution": "Some of these results are doubtful; see the notes after them.", "structure": {"cell": {"a": 5.351, "b": 5.762, "c": 6.438, "alpha": 103.23, "beta": 108.73, "gamma": 104.73}, "sites": [["Ge", "2i", 0.1039, 0.0308, 0.3261], ["Te", "2i", 0.4085, 0.1976, 0.0612], ["Cl", "2i", 0.1994, 0.6642, 0.3085]], "relaxed_in": "r²SCAN+rVV10", "starting_structure": "a calculated one from the Alexandria database"}, "values": {"refractive_index_at_long_wavelengths": 3.38, "electronic_permittivity": 12.1, "refractive_index_at_589_nm": 3.03, "refractive_index_at_589_nm_by_polarisation": {"at 20° from c": 2.81, "at 56° from b": 2.89, "at 38° from a": 3.38}, "birefringence_at_long_wavelengths": 1.855, "birefringence_at_589_nm": 0.568, "abbe_number": null, "onset_of_direct_absorption_at_1_per_μm_eV": 1.03, "onset_above_band_gap_eV": 0.46, "onset_of_direct_absorption_at_10_per_μm_eV": 1.19, "direct_absorption_at_589_nm_per_μm": 26, "efficiency_of_an_ideal_solar_cell_0.5_μm_thick_by_direct_absorption_percent": 12.4}, "ground_state": {"method": "r²SCAN+rVV10", "program": "dft", "energy_above_hull_meV_per_atom": 60, "magnetic_order": "none"}, "notes_on_the_results": {"notes": ["Every transition is moved up by 0.32 eV, which makes the least direct gap 1.03 eV, as in HSE06. The band gap in HSE06 is 0.56 eV, and without phonons nothing is absorbed between the two.", "The transition across r²SCAN+rVV10's least direct gap, at a point near k = (−0.19, 0.43, 0.37), is allowed: its Kane energy 2|p|²/m is 3.67 eV, as a mean over polarisations.", "Some polarisation reaches 1 per μm at 1.03 eV, and at 1.40 eV all of them do, a spread of 0.38 eV. The first polarisation lies at 24° from c and the last at 37° from a, 86° apart.", "Up to 8 eV, the mean ε₂, smoothed by 0.1 eV, has peaks of 10 at 1.9 eV and 9.4 at 5.2 eV.", "Light of 589 nm lies above the direct gap, so the index there is the real part of a complex one, which we haven't tested and which can change fast with the wavelength. The mean index doesn't rise from 656 nm to 486, where it is 3.46 and 2.97, so it has no Abbe number.", "The mean indices, the absorption, its onsets and the efficiency are from n and k averaged over the three principal polarisations, whose permittivities are the eigenvalues of the complex tensor. The electronic permittivity is the mean of those eigenvalues in the static limit, and so needn't be the mean index squared. At 589 nm the three polarisations have indices of 2.89, 2.90 and 3.30, and coefficients 4πk/λ of 67, 4.3 and 6.2 per μm. The principal polarisations aren't all linear here, so their indices differ from those of linear ones, which give the birefringence. The onsets that are given for single polarisations are for linear ones, which needn't be these. Where the polarisations differ much, a real film or powder can be far from their mean, depending on its grains' size and orientation. Strong transitions at lower photon energies push at least one polarisation's ε₁ near or below zero there. Local fields and those transitions' lifetimes would move and weaken that resonance, so the values at this wavelength are only rough.", "Sunlight (AM1.5G) offers 64.3 mA/cm² above the band gap of 0.56 eV, of which a film 500 nm thick on a mirror, with no reflection at its front, absorbs 46.7 by direct transitions. With only the radiative loss of a perfect absorber with that gap, a film's efficiency would be 12.4%. With so indirect a gap a real film also absorbs with a phonon's help, as silicon does, and could be far more efficient.", "Spin–orbit coupling, which is left out, narrows the least direct gap by 0.05 eV, and may move the onsets by as much.", "The onsets share the error of HSE06's gap. In our tests on 27 semiconductors to which it gave under 1 eV, HSE06 missed the measured gap by 0.2 eV on average.", "The remaining notes are on the crystal's structure and ground state.", "In r²SCAN+rVV10, a gap as narrow as this crystal's is often half the real one, or less."]}, "run_times": {"this_property": ["HSE06 single point with band energies (6 atoms, 100 k-points, bands at 10 k-points): 26 s on 16 vCPUs (Intel Xeon).", "r²SCAN+rVV10 single point with independent-particle optics (6 atoms, 210 k-points, 68 bands, k·p interpolation between the k-points): 25 s on 16 vCPUs (Intel Xeon).", "r²SCAN+rVV10 single point with independent-particle optics (6 atoms, 210 k-points, 1 k-point for the optics, 11 empty bands): 27 s on 16 vCPUs (Intel Xeon).", "Together these used 21 vCPU-minutes."]}}